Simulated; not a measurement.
{"formula": "Ir3InAl2", "space_group": "P4/mmm", "property": "electric field gradients and quadrupole couplings", "method": {"name": "r²SCAN", "program": "dft", "known_error": "These runs use's own PAW data, which differ from the ground state's."}, "notes": ["The gradients are for atoms at rest. Vzz is the tensor's principal value of largest size. A coupling is the size of eQVzz/h, for the isotope's tabulated quadrupole moment Q (Stone, IAEA, INDC(NDS)-0833, 2021). A site's number counts its element's sites in the structure's order.", "Spin–orbit coupling is left out, which can move the gradients at and beside Ir and In. In our tests it moved some heavy elements' by next to nothing, and Bi's in Bi₂Se₃ by over half."], "caution": "Some of these results are doubtful; see the notes after them.", "structure": {"cell": {"a": 2.979, "c": 9.847}, "sites": [["Ir", "1a", 0, 0, 0], ["Ir", "2g", 0, 0, 0.3039], ["In", "1d", 0.5, 0.5, 0.5], ["Al", "2h", 0.5, 0.5, 0.1566]], "relaxed_in": "r²SCAN", "starting_structure": "a calculated one from the Alexandria database"}, "values": {"sites": {"Ir1": {"Vzz_1e21_V_per_m2": 4.29, "asymmetry": 0.0, "Vzz_axis": "along c", "isotope": "191Ir", "quadrupole_coupling_size_MHz": 84.6, "highest_NQR_line_MHz": 42.3}, "Ir2": {"Vzz_1e21_V_per_m2": 9.81, "asymmetry": 0.0, "Vzz_axis": "along c", "isotope": "191Ir", "quadrupole_coupling_size_MHz": 194, "highest_NQR_line_MHz": 96.8}, "In": {"Vzz_1e21_V_per_m2": -5.03, "asymmetry": 0.0, "isotope": "115In", "quadrupole_coupling_size_MHz": 93.9, "highest_NQR_line_MHz": 15.7}, "Al": {"Vzz_1e21_V_per_m2": -0.12, "asymmetry": 0.0, "isotope": "27Al", "quadrupole_coupling_size_MHz": 0.436, "highest_NQR_line_MHz": 0.131}}}, "ground_state": {"method": "r²SCAN", "program": "dft", "energy_above_hull_meV_per_atom": 17, "magnetic_order": "none"}, "notes_on_the_results": {"notes": ["At Ir1, a coarser mesh of k-points changes the gradient by 8%.", "By Löwdin's projections in the DFT code, Ir1's d orbitals hold 8.20 electrons, and dxy + dx²−y² − (dxz + dyz)/2 − dz² is −0.02, with z along the axis of Vzz; Ir2's d orbitals hold 8.22 electrons, and dxy + dx²−y² − (dxz + dyz)/2 − dz² is −0.05, with z along the axis of Vzz. These counts move charge from anions to cations, so they compare only between sites with like neighbours, and to about 0.03 electron. A positive imbalance makes Vzz more positive, but uneven p orbitals, which aren't counted, often outweigh it.", "The gradient at Ir1 and Ir2 is less sure than the known error says.", "At In and Al, a coarser mesh of k-points may change the gradient by up to a quarter, or by 0.04 × 10²¹ V/m² where it is small."]}, "run_times": {"this_property": ["r²SCAN single point with electric field gradients (6 atoms, 4,332 k-points): 43 s on 4 vCPUs (Intel Xeon).", "r²SCAN single point with electric field gradients on a coarser k-mesh as a check (6 atoms, 2,250 k-points): 18 s on 4 vCPUs (Intel Xeon).", "r²SCAN single point (6 atoms, 972 k-points): 11 s on 4 vCPUs (AMD EPYC).", "Together these used 4.8 vCPU-minutes."]}}